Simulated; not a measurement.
{"formula": "NdMn3V4O12", "space_group": "R-3", "property": "magnetic ground state among collinear orders", "method": {"name": "r²SCAN+U (U = 1.7 eV on Mn and 1 eV on V)", "program": "our DFT code", "known_error": "On oxides and halides with a U in our tests, it told rightly whether a magnet has a net moment or is an antiferromagnet in 158 of 184, missed measured ordered moments by 0.3 μB on average, and gave an order to 10 of 11 that really have none. Its competing phases and elements may have used any of our builds. Put on one zero, their energies agreed within 0.13 meV per atom in nine of ten, but about one magnetic run in fifty ended in another state."}, "notes": ["The moments are spins alone, and a site's is that within a sphere whose radius is about 0.4 of its atom's shortest bond.", "A label such as V2 counts that element's sites, in the structure's order.", "The crystal's structure is within 0.1 Å of space group Im-3.", "Nd is calculated as trivalent, with its 4f electrons held in the core, so their moment and levels are left out. Its PAW file is pslibrary's, regenerated with an added f projector that was set by agreement with VASP.", "In our tests on oxides, the gap in r²SCAN with a U missed measured ones by 0.5 eV on average, and was about as often too wide as too narrow.", "With a U, an order of the d orbitals can distort a crystal far more than it really does."], "caution": "Some of these results are doubtful; see the notes after them.", "structure": {"cell": {"a": 10.564, "c": 6.458}, "sites": [["Nd", "3a", 0, 0, 0], ["Mn", "9e", 0.5, 0, 0], ["V", "3b", 0, 0, 0.5], ["V", "9d", 0.5, 0, 0.5], ["O", "18f", 0.0159, 0.1595, 0.6809], ["O", "18f", 0.0446, 0.264, 0.0828]], "relaxed_in": "r²SCAN+U (U = 1.7 eV on Mn and 1 eV on V)", "starting_structure": "a calculated one from the Materials Project"}, "values": {"magnetic_order_without_4f_moments": "ferromagnetic", "kind_of_order_is_decided_in_this_method": true, "net_moment_without_4f_moments_μB_per_formula_unit": 20.0, "magnetisation_without_4f_moments_T": 1.12, "site_moments_without_4f_moments_μB": {"Mn": 3.65, "V2": 1.42, "V1": 1.44}, "list_of_orders": [{"order": "parallel spins", "energy_meV_per_magnetic_atom": 0}, {"order": "spins opposed in 2/9 of the Mn–V2 pairs at 3.23 Å, 1/3 of the Mn–V1 pairs at 3.23 Å, 1/3 of the V2–V2 pairs at 3.73 Å and 1/3 of the V1–V2 pairs at 3.73 Å", "energy_meV_per_magnetic_atom": 24}, {"order": "spins opposed in none of the Mn–V2 pairs at 3.23 Å, all of the Mn–V1 pairs at 3.23 Å, none of the V2–V2 pairs at 3.73 Å and all of the V1–V2 pairs at 3.73 Å", "energy_meV_per_magnetic_atom": 30}, {"order": "spins opposed in half of the Mn–V2 pairs at 3.23 Å, half of the Mn–V1 pairs at 3.23 Å, all of the V2–V2 pairs at 3.73 Å and none of the V1–V2 pairs at 3.73 Å", "energy_meV_per_magnetic_atom": 56}, {"order": "Mn opposed to V (spins opposed in all of the Mn–V2 pairs at 3.23 Å, all of the Mn–V1 pairs at 3.23 Å, none of the V2–V2 pairs at 3.73 Å and none of the V1–V2 pairs at 3.73 Å)", "energy_meV_per_magnetic_atom": 153}]}, "ground_state": {"method": "r²SCAN+U", "program": "our DFT code", "energy_above_hull_meV_per_atom": 30}, "notes_on_the_results": {"notes": ["By their coarse meshes of k-points, the list's energies can be several meV off.", "The crystal's relaxation began in space group Im-3 with 20 atoms in the primitive cell, and didn't keep that symmetry.", "The pairs that O bridges at over 140° are V–O–V at 3.73 Å (140°).", "This is the lowest state found from ten collinear starts. The list's distances and energies, per Mn or V atom, are from rougher runs with fewer k-points, on the structure relaxed from parallel spins. With the two compared states relaxed and with the full k-points, the best other state lies 18.5 meV per Mn or V atom higher. The list leaves out further states, from +46 up. In the list, the state at +153 is a metal.", "The electrons with a U may settle in several states, and this is the lowest that a search found in this cell. The orbitals with a U have less symmetry than the starting structure, and the atoms were free to follow. A run that starts from free atoms' orbitals, with high parallel spins, ends instead in a metal. That lies 3 meV per atom above the lowest state that a search of the orbitals finds, with both on a starting guess that a learned potential had relaxed and DFT hadn't."]}}